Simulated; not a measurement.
{"formula": "Cu2SiSeS2", "space_group": "Imm2", "property": "lattice thermal conductivity", "of": {"temperature_K": 300}, "method": {"name": "the phonons' Boltzmann equation with three-phonon, four-phonon and isotope scattering, and wave-like tunnelling between branches, on forces from r²SCAN", "program": "The DFT code, phono3py 4.13 and FourPhonon 1.3, with our own scripts for the force constants", "known_error": "In our test of r²SCAN near 300 K on 44 crystals that are bonded in three dimensions, it lay typically 13% above single crystals' measured values and 50% above polycrystals', and one in ten was off by a factor of 2."}, "notes": ["Se and S are ordered here on sites with like surroundings, over which a real sample may mix them at random. The conductivity is the ordered model's. Scattering by disorder is left out, so the disordered alloy's may be several times lower, above all where it mixes unlike masses.", "The conductivity is a mean over directions, for the perfect lattice as it is at 0 K, whether or not that survives to this temperature.", "The force constants were fitted to the forces in 244 randomly displaced supercells, with Born charges found by perturbation theory with r²SCAN.", "The strongest bonds set the cubic forces' share, which says little of a loosely held atom.", "The carriers' medians are weighted by the heat that each mode carries, and that of the free path needn't be the product of the other two. These medians follow whichever modes still carry the heat, so more scattering can raise them.", "Branches are counted from the lowest at each wavevector.", "The phonons' mesh has 2,210 wavevectors, and a listed mode's share of the heat is that of all its equivalent wavevectors together. The modes nearest Γ also stand for the longer waves that the mesh misses, so their shares, and those of the lowest frequencies, depend on the mesh.", "Tunnelling between branches is in the conductivity, and is left out of the shares of the heat and of the medians.", "The grains' walls are taken to scatter every phonon. The values by axis within one grain have the bulk crystal's tunnelling.", "Wavevectors q are in the reciprocal axes of the conventional cell. After ≡ comes the shortest equivalent one.", "The remaining notes are on the crystal's structure and ground state.", "r²SCAN puts Cu's and Ag's filled d levels too high, so such a compound's gap is typically 0.6 to 1.1 eV too narrow, and can close."], "structure": {"cell": {"a": 3.745, "b": 11.056, "c": 5.371}, "sites": [["Cu", "4d", 0, 0.3252, 0], ["Si", "2a", 0, 0, 0.0602], ["Se", "2b", 0, 0.5, 0.2856], ["S", "4d", 0, 0.1631, 0.2632]], "relaxed_in": "r²SCAN", "starting_structure": "a calculated one, made by putting other elements into a structure from the Materials Project or the Crystallography Open Database and relaxing it with the learned potential PET-OMat"}, "values": {"conductivity_W_per_m_K": 4.9, "conductivity_by_axis_W_per_m_K": {"a": 6.2, "b": 4.5, "c": 4.1}, "isotopically_pure_conductivity_W_per_m_K": 5.0, "conductivity_in_100_nm_grains_W_per_m_K": 2.3, "conductivity_by_axis_within_one_100_nm_grain_W_per_m_K": {"a": 3.3, "b": 1.9, "c": 1.7}, "frequency_below_which_heat_is_carried_in_100_nm_grains_cm-1": {"50%": 53, "90%": 296}, "percent_of_heat_by_the_lowest_three_branches_in_100_nm_grains": 72, "lattice_thermal_diffusivity_mm2_per_s": 2.5, "isochoric_heat_capacity_MJ_per_m3_K": 1.99, "heat_carriers": {"median_free_path_nm": 150, "median_speed_km_per_s": 2.6, "median_lifetime_ps": 43, "percent_of_heat_capacity_that_carries_half_the_heat": 0.27}, "frequency_below_which_heat_is_carried_cm-1": {"50%": 34, "90%": 110}, "percent_of_heat_by_frequency_cm-1": {"0 to 50": 73, "50 to 100": 16, "100 to 150": 5, "150 to 200": 0, "200 to 250": 0, "250 to 300": 1, "over 300": 4}, "percent_of_heat_by_branch": {"1": 37, "2": 31, "3": 19, "4": 1, "5": 1, "6": 1, "7 to 18": 9}, "modes_that_carry_the_most_heat": [{"branch": 1, "at": "q = (1/17, 1/5, 1/13)", "equivalent_wavevectors": 8, "frequency_cm-1": 22, "speed_km_per_s": 2.8, "lifetime_ps": 110, "percent_of_heat": 3.5}, {"branch": 2, "at": "q = (1/17, 0, 0)", "equivalent_wavevectors": 2, "frequency_cm-1": 18, "speed_km_per_s": 3.3, "lifetime_ps": 250, "percent_of_heat": 3.4}, {"branch": 2, "at": "q = (0, 1/5, 1/13)", "equivalent_wavevectors": 4, "frequency_cm-1": 20, "speed_km_per_s": 2.6, "lifetime_ps": 210, "percent_of_heat": 3.3}, {"branch": 1, "at": "q = (1/17, 0, 1/13)", "equivalent_wavevectors": 4, "frequency_cm-1": 17, "speed_km_per_s": 2.4, "lifetime_ps": 270, "percent_of_heat": 3.3}, {"branch": 3, "at": "q = (1/17, 0, 0)", "equivalent_wavevectors": 2, "frequency_cm-1": 29, "speed_km_per_s": 5.4, "lifetime_ps": 87, "percent_of_heat": 3.2}, {"branch": 1, "at": "q = (0, 1/5, 1/13)", "equivalent_wavevectors": 4, "frequency_cm-1": 20, "speed_km_per_s": 2.6, "lifetime_ps": 180, "percent_of_heat": 2.8}, {"branch": 2, "at": "q = (1/17, 1/5, 0)", "equivalent_wavevectors": 4, "frequency_cm-1": 26, "speed_km_per_s": 3.2, "lifetime_ps": 120, "percent_of_heat": 2.8}, {"branch": 1, "at": "q = (0, 1/5, 0)", "equivalent_wavevectors": 2, "frequency_cm-1": 14, "speed_km_per_s": 2.2, "lifetime_ps": 380, "percent_of_heat": 2.7}], "heat_capacity_weighted_anharmonic_linewidth_percent_of_frequency": 3.2, "cubic_forces_at_classical_thermal_displacements_percent_of_harmonic": 20, "four_phonon_percent_of_heat_carrying_phonons_scattering": 14, "tunnelling_percent_of_conductivity": 2}, "ground_state": {"method": "r²SCAN", "program": "dft", "energy_above_hull_meV_per_atom": 5, "magnetic_order": "none"}, "notes_on_the_results": {"notes": ["The conductivity would be 17% higher without four-phonon scattering, and unchanged in the relaxation-time approximation.", "Our own correction for the longest sound waves, which phono3py's mesh samples poorly, gives 17% of the conductivity.", "Tunnelling isn't calculated again for the mean values without four-phonon scattering, with one isotope of each element and in grains, but is held at 0.10 W/(m K).", "By the fitted force constants, the lowest optical mode at Γ is 72 cm⁻¹, moving the atoms mostly along a, with 80% of its kinetic energy on Cu and 20% on S; and the lowest mode of the waves that double the cell, at the zone-boundary point q = (0, 0, 1) ≡ (0, 1, 0), is 54 cm⁻¹, moving the atoms mostly along a, with 47% of its kinetic energy on Cu, 27% on Se and 17% on S.", "A separate calculation of its harmonic spectrum, by frozen waves, found no imaginary mode at its own wavevectors."]}, "run_times": {"this_property": ["Drawing of randomly displaced supercells: 2 s on 4 vCPUs (AMD EPYC).", "r²SCAN single point, 234 runs: from 12 s (18 atoms, 18 k-points) to 49 s (30 atoms, 12 k-points) on 4 vCPUs (AMD EPYC), summing to 96 min.", "r²SCAN single point, 14 runs (30 atoms): from 10 s (18 k-points) to 23 s (36 k-points) on 16 vCPUs (AMD EPYC), summing to 3.6 min.", "r²SCAN DFPT permittivity and Born charges with their ground state (6 atoms, 320 k-points, further k-points of its own for the field's response): 35 s on 16 vCPUs (AMD EPYC).", "phono3py and FourPhonon, phonon Boltzmann transport with three-phonon scattering and randomly sampled four-phonon processes, after a fit of force constants to given forces (6 atoms, 2,210 three-phonon q-points): 5.8 min on 16 vCPUs (Intel Xeon).", "Together these used 9.1 vCPU-hours."]}}